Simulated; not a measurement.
{"formula": "CrAg2Au8", "space_group": "P-1", "property": "Bader charges", "method": {"name": "r²SCAN, with Bader's analysis of the density", "program": "our DFT code", "known_error": "In our tests on over 100 crystals, our DFT code's and VASP's mean charges of an element differed by 0.01 e in the median, and by about 0.3 e at most, in perchlorates, where our DFT code's match a calculation with all the electrons."}, "notes": ["Sites are numbered by element in the order of the structure's list, and are given only where an element's atoms differ by 0.05 e or more.", "A Bader charge is not an oxidation state: in a salt it's usually smaller, and in an alloy it also counts how the atoms share the space.", "Our own script averages the atoms' charges, and gives any maximum of the density on a bond between two like atoms of a non-metal or metalloid to those atoms.", "Electrons between the atoms, as in an electride, count as an atom's unless the density has a maximum there.", "The values leave out spin–orbit coupling.", "The remaining notes are on the crystal's structure and ground state.", "r²SCAN puts the magnetic metals Cr, Fe and Co too low in energy beside many of their compounds, so one that has been made can seem unstable, most of all where that element is among its competing phases.", "r²SCAN can give a metal moments that are too large, or that the real one lacks, and can choose the wrong order."], "values": {"mean_charges_e": {"Cr": 1.01, "Ag": 0.25, "Au": -0.19}, "charges_of_unlike_sites_e": {"Au1": -0.23, "Au2": -0.18, "Au3": -0.09, "Au4": -0.25}, "mean_basin_volumes_Å3": {"Cr": 11.5, "Ag": 15.4, "Au": 18.5}}, "structure": {"cell": {"a": 5.005, "b": 5.015, "c": 7.728, "alpha": 95.75, "beta": 91.51, "gamma": 99.23}, "sites": [["Cr", "1a", 0, 0, 0], ["Ag", "2i", 0.3657, 0.1848, 0.7261], ["Au", "2i", 0.0874, 0.5457, 0.1771], ["Au", "2i", 0.1768, 0.0893, 0.3577], ["Au", "2i", 0.273, 0.6371, 0.5431], ["Au", "2i", 0.4575, 0.7349, 0.9103]], "relaxed_in": "r²SCAN", "starting_structure": "a calculated one from the Alexandria database"}, "ground_state": {"method": "r²SCAN", "program": "our DFT code", "energy_above_hull_meV_per_atom": 19, "magnetic_order": "antiferromagnetic"}, "run_times": {"this_property": ["Our DFT code, r²SCAN single point with Bader charges (22 atoms, 270 k-points, spin-polarised): 2.9 min on 16 vCPUs (AMD EPYC)."]}}